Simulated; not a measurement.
{"material": "amorphous Sn₅₈In₂₄Mg₁₈ oxide", "nominal_atomic_percent": {"In": 8.89, "Mg": 6.67, "O": 62.96, "Sn": 21.48}, "how_its_cells_were_made": "The learned potential PET-MAD-S 1.6 cooled 6 melts of about 99 atoms (starting temperature 3400 to 3800 K) at 75 to 250 K/ps, with its pressure corrected to DFT's, to 45% of their starting temperature, and then to 300 K in a few ps. VASP, in r²SCAN+rVV10 without spin, then relaxed each glass's atoms and volume at 0 K. Springs kept the hot anions from pairing. So fast a quench leaves more disorder than a real glass has, and the composition may really crystallise or unmix.", "cell": "Number 3 of 6. One cell's values scatter about the glass's.", "atoms_in_the_cell": {"In": 8, "Mg": 7, "O": 63, "Sn": 22}, "structure": {"method": "A learned potential's quench, last relaxed in r²SCAN+rVV10 by our DFT code.", "cubic_cell_side_angstrom": 10.794, "positions_angstrom": {"In": [[4.89, 7.78, 0.64], [10.39, 0.04, 2.19], [4.41, 7.18, 4.4], [5.48, 4.62, 6.55], [9.61, 1.58, 6.96], [9.96, 9.46, 9.13], [4.74, 10.67, 2.51], [7.54, 0.56, 4.09]], "Mg": [[1.66, 8.8, 3.8], [10.3, 3.09, 3.65], [1.94, 9.34, 0.47], [7.29, 8.23, 3.29], [5.34, 5.04, 2.55], [2.37, 2.7, 2.01], [0.5, 6.0, 4.33]], "O": [[3.02, 8.37, 8.38], [8.86, 7.72, 10.14], [4.67, 6.54, 6.39], [8.71, 4.99, 10.08], [8.87, 1.73, 3.02], [7.61, 1.83, 7.85], [0.76, 1.69, 2.8], [1.07, 4.62, 5.65], [1.42, 2.82, 8.13], [3.76, 4.44, 1.15], [10.78, 2.1, 5.37], [0.93, 0.22, 0.42], [2.58, 0.57, 6.28], [6.57, 3.02, 10.69], [9.22, 2.48, 10.64], [5.56, 9.38, 6.94], [1.72, 6.35, 7.47], [9.6, 3.46, 7.92], [8.68, 9.73, 3.5], [10.68, 9.24, 7.16], [0.32, 10.25, 4.38], [2.75, 7.33, 0.43], [4.02, 5.92, 9.2], [3.67, 3.64, 6.64], [6.6, 6.38, 3.57], [6.14, 5.86, 0.32], [4.98, 1.05, 7.0], [2.97, 10.44, 3.72], [9.27, 9.85, 0.63], [6.89, 3.86, 2.58], [3.01, 2.32, 4.07], [9.87, 6.14, 7.32], [0.45, 6.05, 1.22], [9.49, 5.17, 4.44], [7.33, 4.42, 5.85], [3.04, 8.67, 5.57], [0.34, 7.79, 5.12], [0.77, 5.21, 9.52], [6.89, 0.7, 1.52], [2.65, 0.65, 9.17], [6.44, 8.89, 1.51], [8.8, 7.13, 2.22], [3.96, 1.6, 1.48], [1.65, 4.41, 3.04], [0.67, 8.26, 10.02], [5.55, 0.82, 4.28], [5.83, 0.18, 9.74], [4.45, 4.95, 4.35], [10.39, 0.66, 8.66], [9.44, 4.06, 1.97], [1.16, 3.08, 0.35], [8.2, 7.82, 5.24], [2.21, 6.89, 3.67], [3.89, 9.82, 0.68], [7.94, 9.95, 8.97], [7.07, 6.88, 7.68], [4.34, 6.75, 2.33], [6.34, 4.53, 8.62], [5.92, 8.1, 9.65], [8.35, 0.0, 6.07], [0.68, 8.87, 2.02], [4.16, 2.69, 9.41], [5.33, 9.05, 4.07]], "Sn": [[2.13, 6.74, 9.41], [7.95, 3.29, 9.15], [3.24, 1.96, 7.65], [0.87, 1.61, 9.81], [7.29, 10.02, 0.14], [4.96, 4.37, 10.23], [8.33, 6.07, 6.15], [8.19, 5.38, 2.96], [7.83, 2.52, 1.43], [4.32, 10.36, 5.48], [9.62, 9.21, 5.31], [7.41, 6.49, 9.62], [1.56, 1.03, 4.56], [10.45, 4.4, 0.25], [6.61, 0.11, 7.8], [0.41, 4.66, 7.57], [2.78, 4.08, 4.84], [4.16, 0.89, 10.48], [1.55, 8.19, 6.76], [4.98, 7.69, 7.93], [2.48, 5.93, 1.93], [10.15, 7.81, 0.93]]}}, "density": {"method": "The volume that VASP's r²SCAN+rVV10 gave after the learned potential's quench.", "known_error": "It was 4% from the measured density (root mean square) in 45 oxide glasses and dense films.", "g_per_cm3": 6.22}, "thermal_conductivity": {"method": "Calculated by the harmonic theory of Allen and Feldman, in r²SCAN+rVV10 without spin, by our plane-wave PAW DFT code. That relaxed the cell's atoms again at its volume, to 0.003 eV/Å, and found its force constants by perturbation theory, at 500 eV and Γ. They were interpolated to 4×4×4 wavevectors, with the long-ranged forces of the Born charges. A mode's diffusivity sums its couplings to the others by the heat flux, and we gave that sum's delta function a Gaussian's standard deviation of 1.1 meV, which is four spacings of the lower half of the modes. The modes have Bose–Einstein statistics, and the structure is frozen at every temperature. Anharmonicity, the long free paths of sound waves, any electrons' heat and a film's interfaces are left out.", "known_error": "It usually reads low, and it failed its check on films. For about 55 bulk oxide glasses at room temperature, it gave a median 0.8 of the measured value, and 0.65 to 1.1 for eight in ten. About a quarter of those were measured as diffusivities, which we multiplied by our own heat capacities. For 19 oxide and nitride films the median was 0.8 too, but that range was 0.5 to 1.6, and it predicted the changes between one laboratory's films no better than assuming none. In–Zn and In–Ga–Zn oxides read 0.45 to 0.75, and no oxide of Hf or Zr could be checked. Other temperatures are nearly unchecked, and the cold values can be much lower still, as Si₃N₄'s was at 100 K.", "at_300_k_w_per_m_k": 0.806, "along_x_y_and_z_at_300_k_w_per_m_k": [0.81, 0.751, 0.856], "by_temperature_w_per_m_k": {"100 K": 0.423, "150 K": 0.574, "200 K": 0.68, "250 K": 0.754, "300 K": 0.806, "400 K": 0.869, "500 K": 0.903, "600 K": 0.924}}, "dielectric_response": {"method": "Perturbation theory in r²SCAN+rVV10 by our DFT code, on a shifted 2×2×2 mesh, with the ions' part from the harmonic modes at Γ. One soft mode can dominate that part in a cell.", "known_error": "These weren't themselves checked against measurements. In 356 oxide cells both constants were a median 2% above those of a method in VASP, whose static constant erred by about 25% against measured oxides. That one was 1.6 to 1.8 times too high for five of nine films with much La or Zr, and only 0.4 to 0.6 of the four highest measured constants, those of Nb₂O₅, SrTa₂O₆, LaLuO₃ and a bismuth borate.", "electronic_dielectric_constant": 4.12, "static_dielectric_constant": 14.6, "mean_born_charges_e": {"In": 3.32, "Mg": 2.16, "O": -2.06, "Sn": 4.0}}, "notes_on_the_results": {"remarks": ["1 of the 6 melts showed Bragg peaks at first, and ended amorphous only when cooled again, faster."]}, "run_times": ["r²SCAN+rVV10 relaxation, perturbation theory with a field and Allen–Feldman sums in our DFT code (100 atoms): 869 s on 16 vCPUs (AMD EPYC)."]}